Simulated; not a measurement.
{"formula": "La6Ag2Zn", "space_group": "P-3m1", "property": "relaxed structure and formation energy", "method": {"name": "r²SCAN", "program": "dft", "known_error": "On alloys and other crystals with few anions or none in our tests, it missed measured formation enthalpies by 0.05 eV per atom and volumes by 1.5% on average. Its competing phases and elements may have used any of our builds. Put on one zero, their energies agreed within 0.13 meV per atom in nine of ten, but about one magnetic run in fifty ended in another state."}, "notes": ["The hull is built from a list of measured and predicted phases of these elements, in the same method. Most of those were relaxed by a learned potential and then loosely by DFT, which in a few left the potential's cell as it was.", "In our tests the cohesive energies of 22 transition metals missed by 0.4 eV per atom on average, and a compound carries its elements' errors in proportion.", "The states at the Fermi level are averaged over about 0.1 eV.", "A label such as La1 counts that element's sites, in the structure's order.", "The formation energy is relative to double hcp La, fcc Ag and hcp Zn.", "Our list of phases has no other structure of this formula, so none was compared."], "values": {"formation_energy_eV_per_atom": -0.142, "energy_above_hull_meV_per_atom": 59, "cohesive_energy_eV_per_atom": 3.56, "band_gap_eV": 0.0, "states_at_fermi_level_per_eV_per_atom": 0.95, "unenhanced_sommerfeld_coefficient_mJ_per_K2_per_mol_of_atoms": 2.24, "density_g_per_cm3": 6.74, "volume_Å3_per_atom": 30.5, "magnetic_order": "none", "dimensions_of_bonding": 3, "is_polar": false, "nearest_neighbours_Å": {"La–Ag": 3.15, "La–Zn": 3.25}, "neighbours": {"La1": "1 Zn at 3.25 Å, 3 Ag at 3.41 Å and 10 La at 3.72 to 3.86 Å", "La2": "4 Ag (1 at 3.20 and 3 at 3.32 Å), 3 Zn at 3.39 Å and 7 La (3 at 3.83, 3 at 3.92 and 1 at 4.01 Å)", "La3": "1 Ag at 3.15 Å and 10 La (3 at 3.19 and 7 at 3.72 to 4.01 Å)", "Ag": "8 La at 3.15 to 3.41 Å", "Zn": "8 La (2 at 3.25 and 6 at 3.39 Å)"}, "shortest_distances_of_other_pairs_Å": {"Ag–Zn": 3.8}, "lowest_mixture_of_other_formulas": [{"formula": "La2Ag", "space_group": "Pnma", "share_of_atoms": 0.667, "formation_energy_eV_per_atom": -0.181, "structure_is_by_analogy": true}, {"formula": "La2Zn", "space_group": "I4/mmm", "share_of_atoms": 0.333, "formation_energy_eV_per_atom": -0.242, "structure_is_by_analogy": true}], "energy_above_that_mixture_meV_per_atom": 59}, "structure": {"cell": {"a": 5.531, "c": 10.362}, "sites": [["La", "2c", 0, 0, 0.3139], ["La", "2d", "1/3", "2/3", 0.1101], ["La", "2d", "1/3", "2/3", 0.4974], ["Ag", "2d", "1/3", "2/3", 0.8017], ["Zn", "1a", 0, 0, 0]], "relaxed_in": "r²SCAN", "before_relaxation": {"source": "a calculated one from the Alexandria database", "space_group": "P-3m1", "cell": {"a": 5.553, "c": 10.308}, "sites": [["La", "2c", 0, 0, 0.3155], ["La", "2d", "1/3", "2/3", 0.1123], ["La", "2d", "1/3", "2/3", 0.4947], ["Ag", "2d", "1/3", "2/3", 0.801], ["Zn", "1a", 0, 0, 0]]}}, "notes_on_the_results": {"notes": ["DFT reaches this structure both by itself and after a learned potential has taken the relaxation's first steps. No distortion of lower symmetry was looked for, except any that an order of spins or orbitals brings, so the crystal may be unstable against one.", "No lower state came from starting with parallel or opposed spins."]}, "run_times": {"relaxation_and_ground_state": ["The learned potential PET-MAD, first guess at the structure, which DFT may not use (9 atoms): 9 s on 4 vCPUs (AMD EPYC).", "r²SCAN single point, 8 runs (9 atoms): from 9 s (196 k-points, light settings) to 34 s (196 k-points, spin-polarised, light settings) on 4 vCPUs (AMD EPYC), summing to 2.3 min.", "r²SCAN single point, 3 runs (18 atoms, spin-polarised, light settings): from 19 s (98 k-points) to 31 s (96 k-points) on 16 vCPUs, summing to 77 s.", "r²SCAN relaxation, 3 runs (9 atoms): from 10 s (75 k-points, spin-polarised, 4 steps) to 12 s (196 k-points, 7 steps) on 16 vCPUs (AMD EPYC), summing to 33 s.", "r²SCAN single point with band energies (9 atoms, 196 k-points, bands at 117 k-points): 9 s on 16 vCPUs (AMD EPYC).", "Together these used 41 vCPU-minutes."]}}